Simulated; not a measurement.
{"formula": "RbAg2PO4", "space_group": "I-42m", "property": "relaxed structure and formation energy", "method": {"name": "r²SCAN", "program": "dft", "known_error": "On oxides and halides in our tests, it missed measured formation enthalpies by 0.07 eV per atom and volumes by 1% on average. Its competing phases and elements may have used any of our builds. Put on one zero, their energies agreed within 0.13 meV per atom in nine of ten, but about one magnetic run in fifty ended in another state."}, "notes": ["A learned potential took the relaxation's first steps, and DFT finished it. No distortion of lower symmetry was looked for, except any that an order of spins or orbitals brings, so the crystal may be unstable against one.", "The hull is built from a list of measured and predicted phases of these elements, in the same method. Most of those were relaxed by a learned potential and then loosely by DFT, which in a few left the potential's cell as it was.", "In our tests the cohesive energies of 22 transition metals missed by 0.4 eV per atom on average, and a compound carries its elements' errors in proportion.", "The formation energy is relative to bcc Rb, fcc Ag, black P (measured enthalpies usually start from red P or else from white P, which lies higher) and O₂ molecules.", "Our list of phases has no other structure of this formula, so none was compared.", "r²SCAN puts Cu's and Ag's filled d levels too high, so such a compound's gap is typically 0.8 to 1.5 eV too narrow, and can close."], "values": {"formation_energy_eV_per_atom": -1.617, "energy_above_hull_meV_per_atom": 0, "cohesive_energy_eV_per_atom": 4.27, "band_gap_eV": 1.49, "gap_is_direct": false, "least_direct_gap_eV": 2.33, "density_g_per_cm3": 5.5, "volume_Å3_per_atom": 14.95, "magnetic_order": "none", "dimensions_of_bonding": 3, "is_polar": false, "nearest_neighbours_Å": {"P–O": 1.55, "Ag–O": 2.36, "Rb–O": 2.94}, "neighbours": {"Rb": "8 O (4 at 2.94 and 4 at 3.00 Å)", "Ag": "4 O at 2.36 Å [AgO₄, with angles of 99 and 134°]", "P": "4 O at 1.55 Å", "O": "1 P at 1.55 Å, 2 Ag at 2.36 Å and 2 Rb at 2.94 and 3.00 Å"}, "shortest_distances_of_other_pairs_Å": {"Rb–Ag": 3.4, "Ag–Ag": 3.59}, "lowest_mixture_of_other_formulas": [{"formula": "Ag3PO4", "space_group": "C2/c", "share_of_atoms": 0.462, "formation_energy_eV_per_atom": -1.234, "structure_is_by_analogy": true}, {"formula": "Rb4Ag(PO4)2", "space_group": "P-1", "share_of_atoms": 0.288, "formation_energy_eV_per_atom": -2.116, "structure_is_by_analogy": true}, {"formula": "Rb5P3O10", "space_group": "C2/c", "share_of_atoms": 0.173, "formation_energy_eV_per_atom": -2.433, "structure_is_by_analogy": true}, {"formula": "Ag3O", "space_group": "P-31m", "share_of_atoms": 0.077, "formation_energy_eV_per_atom": -0.128, "structure_is_from": "the Materials Project"}], "energy_above_that_mixture_meV_per_atom": -6}, "structure": {"cell": {"a": 5.77, "c": 7.187}, "sites": [["Rb", "2a", 0, 0, 0], ["Ag", "4d", 0, 0.5, 0.25], ["P", "2b", 0, 0, 0.5], ["O", "8i", 0.1565, 0.1565, 0.3772]], "relaxed_in": "r²SCAN", "before_relaxation": {"source": "a calculated one, made by putting other elements into a structure from the Materials Project or the Crystallography Open Database and relaxing it with the learned potential PET-OMat", "space_group": "I-42m", "cell": {"a": 5.823, "c": 7.381}, "sites": [["Rb", "2a", 0, 0, 0], ["Ag", "4d", 0, 0.5, 0.25], ["P", "2b", 0, 0, 0.5], ["O", "8i", 0.1566, 0.1566, 0.3791]]}}, "notes_on_the_results": {"notes": ["Through its 4 O, Ag shares corners with 4 Ag (Ag–O–Ag 119°) and 4 P. Through its 4 O, P shares corners with 8 Ag. That count leaves out Rb.", "The Ag₃PO₄ in the mixture lies 12 meV per atom below a measured form, which is in space group P-43n (COD 1007043).", "The relaxed crystal is itself among the listed phases, one from OQMD.", "No moments survive from a start with parallel spins.", "The band gap is indirect, from the zone-boundary point k = (0, 0, 1) to Γ. The least direct gap lies at Γ. Here k is in the reciprocal axes of the conventional cell."]}, "run_times": {"relaxation_and_ground_state": ["r²SCAN single point, 2 runs (8 atoms): 5 s (72 k-points, spin-polarised) and 11 s (7×7×7 k-mesh) on 4 vCPUs (Intel Xeon).", "r²SCAN relaxation (8 atoms, 72 k-points, 6 steps): 5 s on 4 vCPUs (Intel Xeon 6975P-C).", "r²SCAN single point with band energies, 2 runs (8 atoms, 72 k-points): 6 s (bands at 62 k-points) and 6 s (bands at 6 k-points) on 4 vCPUs (Intel Xeon).", "Together these used 2.2 vCPU-minutes."]}}